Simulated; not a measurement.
{"formula": "MnFeZn2", "space_group": "I4/mmm", "property": "plasma frequency and Fermi velocity", "method": {"name": "r²SCAN", "program": "The DFT code and BoltzTraP2 26.3.1", "known_error": "In our tests on 28 metals, its plasma frequencies missed the measured ones by 13% in the median and were mostly too high, most of all in the magnets Fe and FeSn, at 1.7 and 2.6 times the measured."}, "notes": ["BoltzTraP2 interpolated the bands from 330 irreducible k-points. The sums over the Fermi surface are at 300 K, without spin–orbit coupling. The plasma frequency is Drude's, unscreened. All electrons are taken to have one mean free path λ, which isn't calculated. Correlations that make electrons heavier are left out.", "These are the figures of the magnetic order that is given, and can change much with that order.", "The remaining notes are on the crystal's structure and ground state.", "r²SCAN puts the magnetic metals Cr, Fe and Co too low in energy beside many of their compounds, so one that has been made can seem unstable, most of all where that element is among its competing phases.", "r²SCAN can give a metal moments that are too large, or that the real one lacks, and can choose the wrong order."], "structure": {"cell": {"a": 3.733, "c": 7.519}, "sites": [["Mn", "2a", 0, 0, 0], ["Fe", "2b", 0, 0, 0.5], ["Zn", "4d", 0, 0.5, 0.25]], "relaxed_in": "r²SCAN", "starting_structure": "a calculated one from the Alexandria database"}, "values": {"plasma_frequency_eV": 6.24, "rms_fermi_velocity_1e5_m_per_s": 6.23, "resistivity_times_mean_free_path_1e-16_ohm_m2": 9.43, "lowest_plasma_frequency_eV": 5.78, "highest_plasma_frequency_eV": 7.08, "resistivity_times_mean_free_path_along_best_axis_1e-16_ohm_m2": 8.74, "resistivity_times_mean_free_path_along_worst_axis_1e-16_ohm_m2": 9.82, "spin_polarisation_of_current_percent": 49}, "ground_state": {"method": "r²SCAN", "program": "dft", "energy_above_hull_meV_per_atom": 24, "magnetic_order": "ferromagnetic"}, "notes_on_the_results": {"notes": ["The plasma frequency is 5.78 eV in the ab plane and 7.08 along c, with a root mean square of 6.24.", "The resistivity times λ is 9.82 × 10⁻¹⁶ Ω m² in the ab plane and 8.74 along c, with a harmonic mean of 9.43.", "The mean plasma frequency is 5.39 eV for the majority spin and 3.15 eV for the minority spin, which add in squares. In these sums the two spins have 0.12 and 0.38 states per eV and atom, with root-mean-square velocities of 10.8 and 3.62 × 10⁵ m/s. With one relaxation time, the current's spin polarisation is 49%, in favour of the majority spin."]}, "run_times": {"this_property": ["r²SCAN single point with band energies, 3 runs (4 atoms, 3,888 k-points, spin-polarised): from 11 s (bands at 153 k-points) to 13 s (bands at 330 k-points) on 16 vCPUs (AMD EPYC), summing to 36 s.", "BoltzTraP2, band interpolation and Boltzmann transport, 2 runs (4 atoms, 8 bands): 22 s (153 irreducible k-points) and 25 s (330 irreducible k-points) on 4 vCPUs (AMD EPYC).", "Together these used 13 vCPU-minutes."]}}